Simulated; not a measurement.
{"formula": "C14H12CoN2O10", "space_group": "P-1", "property": "electric field gradients and quadrupole couplings", "method": {"name": "r²SCAN+rVV10", "program": "dft", "known_error": "In our tests on 74 crystals, none a known magnet or with a U, 83 quadrupole couplings lay typically 10% from the measured ones, but small ones can be far off, and in four salts with nearly degenerate d orbitals Fe's Mössbauer splittings were mostly 1.6 to 3 times too large."}, "notes": ["The gradients are for atoms at rest. Vzz is the tensor's principal value of largest size. A coupling is the size of eQVzz/h, for the isotope's tabulated quadrupole moment Q (Stone, IAEA, INDC(NDS)-0833, 2021). A site's number counts its element's sites in the structure's order.", "The gradients are those of the magnetic state, whose order, uneven filling of the orbitals or slight distortion can give a site a gradient or an asymmetry that the structure's symmetry forbids. Where it makes a site's atoms differ, the largest is given. An NQR line leaves out the hyperfine field of that order, which would split it.", "Our tests had no ²H, and no ¹⁴N in a molecule. Where water or a CH₃, NH₃ or NH₄ group turns, a measured coupling is an average, and can be far smaller.", "The remaining notes are on the crystal's structure and ground state.", "Without a U, the gap in r²SCAN+rVV10 of a compound with moments on an open d shell can be several times too narrow.", "r²SCAN+rVV10 can choose the wrong magnetic order, or give one to a crystal that really has none."], "caution": "Some of these results are doubtful; see the notes after them.", "structure": {"cell": {"a": 4.929, "b": 6.549, "c": 12.089, "alpha": 93.9, "beta": 96.83, "gamma": 112.8}, "sites": [["N", "2i", 0.2278, 0.1294, 0.1641], ["H", "2i", 0.0672, 0.1138, 0.5859], ["H", "2i", 0.2868, 0.3441, 0.8984], ["H", "2i", 0.28, 0.5733, 0.3358], ["H", "2i", 0.3602, 0.5484, 0.5456], ["H", "2i", 0.4342, 0.9129, 0.1937], ["H", "2i", 0.5408, 0.2781, 0.9691], ["Co", "1a", 0, 0, 0], ["C", "2i", 0.0354, 0.6306, 0.8686], ["C", "2i", 0.1835, 0.3082, 0.2048], ["C", "2i", 0.2546, 0.9076, 0.5931], ["C", "2i", 0.3233, 0.4293, 0.309], ["C", "2i", 0.4039, 0.0582, 0.2285], ["C", "2i", 0.4504, 0.8308, 0.6651], ["C", "2i", 0.4859, 0.6395, 0.6258], ["O", "2i", 0.0993, 0.477, 0.831], ["O", "2i", 0.1476, 0.8178, 0.4956], ["O", "2i", 0.1436, 0.7488, 0.9641], ["O", "2i", 0.2062, 0.0733, 0.6402], ["O", "2i", 0.34, 0.223, 0.9252]], "relaxed_in": "r²SCAN+rVV10", "starting_structure": "a measured one from the Crystallography Open Database"}, "values": {"sites": {"N": {"Vzz_1e21_V_per_m2": -7.6, "asymmetry": 0.22, "isotope": "14N", "quadrupole_coupling_size_MHz": 3.76, "highest_NQR_line_MHz": 3.03}, "H1": {"Vzz_1e21_V_per_m2": 2.26, "asymmetry": 0.14, "isotope": "2H", "quadrupole_coupling_size_MHz": 0.156, "highest_NQR_line_MHz": 0.123}, "H2": {"Vzz_1e21_V_per_m2": 3.06, "asymmetry": 0.12, "isotope": "2H", "quadrupole_coupling_size_MHz": 0.211, "highest_NQR_line_MHz": 0.165}, "H3": {"Vzz_1e21_V_per_m2": 2.83, "asymmetry": 0.04, "isotope": "2H", "quadrupole_coupling_size_MHz": 0.196, "highest_NQR_line_MHz": 0.149}, "H4": {"Vzz_1e21_V_per_m2": 2.85, "asymmetry": 0.03, "isotope": "2H", "quadrupole_coupling_size_MHz": 0.197, "highest_NQR_line_MHz": 0.149}, "H5": {"Vzz_1e21_V_per_m2": 2.67, "asymmetry": 0.08, "isotope": "2H", "quadrupole_coupling_size_MHz": 0.185, "highest_NQR_line_MHz": 0.142}, "H6": {"Vzz_1e21_V_per_m2": 3.35, "asymmetry": 0.1, "isotope": "2H", "quadrupole_coupling_size_MHz": 0.232, "highest_NQR_line_MHz": 0.179}, "Co": {"Vzz_1e21_V_per_m2": -16.8, "asymmetry": 0.36, "Vzz_axis": "towards a neighbouring N", "isotope": "59Co", "quadrupole_coupling_size_MHz": 171, "highest_NQR_line_MHz": 36.1}, "C1": {"Vzz_1e21_V_per_m2": 3.4, "asymmetry": 0.33}, "C2": {"Vzz_1e21_V_per_m2": 2.93, "asymmetry": 0.69}, "C3": {"Vzz_1e21_V_per_m2": 3.75, "asymmetry": 0.75}, "C4": {"Vzz_1e21_V_per_m2": 3.39, "asymmetry": 0.12}, "C5": {"Vzz_1e21_V_per_m2": 3.66, "asymmetry": 0.76}, "C6": {"Vzz_1e21_V_per_m2": 2.17, "asymmetry": 0.7}, "C7": {"Vzz_1e21_V_per_m2": 4.03, "asymmetry": 0.09}, "O1": {"Vzz_1e21_V_per_m2": -13.2, "asymmetry": 0.36, "isotope": "17O", "quadrupole_coupling_size_MHz": 8.14, "highest_NQR_line_MHz": 2.38}, "O2": {"Vzz_1e21_V_per_m2": -13.0, "asymmetry": 0.42, "isotope": "17O", "quadrupole_coupling_size_MHz": 8.02, "highest_NQR_line_MHz": 2.33}, "O3": {"Vzz_1e21_V_per_m2": 9.91, "asymmetry": 0.96, "isotope": "17O", "quadrupole_coupling_size_MHz": 6.13, "highest_NQR_line_MHz": 1.63}, "O4": {"Vzz_1e21_V_per_m2": 12.3, "asymmetry": 0.07, "isotope": "17O", "quadrupole_coupling_size_MHz": 7.62, "highest_NQR_line_MHz": 2.28}, "O5": {"Vzz_1e21_V_per_m2": -12.5, "asymmetry": 0.79, "isotope": "17O", "quadrupole_coupling_size_MHz": 7.73, "highest_NQR_line_MHz": 2.12}}}, "ground_state": {"method": "r²SCAN+rVV10", "program": "dft", "energy_above_hull_meV_per_atom": 160, "magnetic_order": "ferromagnetic", "kind_of_order_is_decided_in_this_method": false}, "notes_on_the_results": {"notes": ["By Löwdin's projections, Co's d orbitals hold 7.24 electrons, and dxy + dx²−y² − (dxz + dyz)/2 − dz² is −0.51, with z along the axis of Vzz. These counts move charge from anions to cations, so they compare only between sites with like neighbours, and to about 0.03 electron. A positive imbalance makes Vzz more positive, but uneven p orbitals, which aren't counted, often outweigh it.", "Where the asymmetry is near 1, Vzz's sign and axis say little.", "The remaining notes are on the crystal's structure and ground state.", "Its volume ends 7% smaller than in the measured structure from which it began. The calculation leaves out thermal and zero-point expansion.", "The magnetic order is undecided, since the lowest states are too close to rank with confidence."]}, "run_times": {"this_property": ["r²SCAN+rVV10 single point with electric field gradients (39 atoms, 144 k-points, spin-polarised): 9.1 min on 16 vCPUs (AMD EPYC).", "r²SCAN+rVV10 single point (39 atoms, 144 k-points, spin-polarised): 13 min on 16 vCPUs (Intel Xeon).", "Together these used 5.9 vCPU-hours."]}}